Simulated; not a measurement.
{"layers_of": "Si", "formula": "Si", "series": "Only the coverage changes.", "face": "Ti₅Si₃(0001)", "about": "Part of a network of reactions for the thermal atomic layer deposition of Ti5Si3 on itself. The slab was cut from the crystal at rev-vdW-DF2's lattice (a = 7.444, c = 5.105 Å), and is 7.7 Å thick, with its lowest 53% of atoms held and Si and Ti outermost. In rev-vdW-DF2 it had the lowest surface energy of 13 endings of 3 low-index faces that aren't polar, each in its smallest cell, at chemical potentials midway between those of the film's equilibria with its two neighbouring solids. It's a magnet in rev-vdW-DF2, with up to 0.3 μB on an atom, and the learned potentials that proposed its structures take no spin. In rev-vdW-DF2's tests of this slab with Cl, CO and an adatom, a finer k-mesh than the energies' moved an energy of adsorption by up to 0.005 eV (0.2%), and more held layers by 0.08 eV (3.8%), where the percentages are of those energies' mean size. The moments lie in the slab's held underside, and the calculated crystal has none. They vary by a few μB a cell with the method and the k-mesh, at little cost in energy. r²SCAN+rVV10 would make the clean slab a stronger magnet, and 10 meV an atom lower than without spin, but that state isn't used.", "method": "Plane-wave PAW DFT in our DFT code. rev-vdW-DF2 made the structures and vibrations, from starts that learned potentials proposed, and r²SCAN+rVV10, optB88-vdW and RPBE are single points on those structures. optB88-vdW is close kin to rev-vdW-DF2, so their agreement shows little. RPBE has no dispersion, so it binds large fragments too weakly, to the slab and to each other. A star marks what is adsorbed. Energies are electronic, with no zero-point energy unless they say so. PET-MAD ran with D3 dispersion. The slab is Ti54Si36, with its lowest 48 atoms held, in a cell of 1.44 nm² by 25 Å, with a dipole correction. Its k-mesh is 2×2 shifted for structures and 3×3 shifted for energies, which are extrapolated from a Gaussian smearing of 0.2 eV. Each energy had a search for lower electronic states. rev-vdW-DF2's also tested for a magnet, and the other methods have spin only where it found one. Each layer is the lowest that was found with every copy whole and touching the slab, and with no atom of the slab over about 1.8 Å from its site. It has to repeat with the cell, so an order that doesn't fit is missed. Copies may not come within bonding distance, of about 1.25 single bonds, except by metal, Si or B atoms, or as bare P. Nothing here tests a layer against breaking up, or against a compound of the film.", "known_errors": ["Against 9 binding energies of H, O and small molecules on Ru, Rh and Ir, derived from measurements, the mean absolute error was 0.33 eV (29% of the mean size) in rev-vdW-DF2, 0.49 (43%) in r²SCAN+rVV10, 0.33 (29%) in optB88-vdW and 0.29 (25%) in RPBE. In rev-vdW-DF2, all of them were too strong. RPBE's error is mostly that of NH₃ and two alkanes, which it binds too weakly or not at all. In rev-vdW-DF2, 7 differences between them of over 0.2 eV (0.61 on average) were 25% off, and 100% had the right sign. So rev-vdW-DF2 missed our pass mark (0.2 eV and 25%, with differences under 50% off and 85% right in sign). Trends between faces are barely tested. No measured case had a halogen, a precursor or a large ligand, or was on Mo or a compound.", "Against the 7 densest layers seen in vacuum on Ru and Rh, the mean absolute error was 0.10 of a layer (17% of the mean size) in rev-vdW-DF2, 0.14 (23%) in r²SCAN+rVV10, 0.10 (17%) in optB88-vdW and 0.08 (14%) in RPBE. Ours end where one more molecule binds by under 30 kT, partly at assumed temperatures, and Cl's and Br's were 56% and 31% too dense in rev-vdW-DF2, though slow sticking may limit the measured ones. Against 2 measured falls of binding with coverage on Ru, the mean absolute error was 0.18 eV (41% of the mean size) in rev-vdW-DF2, 0.15 (34%) in r²SCAN+rVV10, 0.18 (40%) in optB88-vdW and 0.07 (16%) in RPBE. So rev-vdW-DF2 met our pass mark (20% in the layers, and 0.2 eV and 50% in the falls). No measured case was of a large ligand, or on Mo or a compound.", "For 42 random fragments and faces, a search twice as long from another seed differed by 0.010 eV a copy on average over 216 counts (4% of their mean change with coverage), and 0.24 at worst, where no atom of the slab had moved by over 0.8 Å. Where one had, it was 0.037 eV a copy on average over 69 counts (11% of their mean change with coverage), and 0.23 at worst.", "In 54 random cases with no spin in the narrower cells, VASP's r²SCAN+rVV10 gave the changes in a copy's mean energy with coverage within 0.011 eV of this program's on average (2.4% of their mean size), and 0.05 eV at worst."], "search": "At each count the learned potential PET-MAD began 64 to 144 relaxations, of ordered and random arrangements and of changes to the lowest. Another learned potential also ranked the lowest, with short anneals. DFT relaxed up to 4 of each count, and a lower one may exist.", "reaction": "SiH4(g) → Si* + 2 H2(g)", "how_to_read": "A further copy's energy is the mean for those added since the row before. Structures have z from the clean slab's highest atom. Only the last listed copy vibrates, with everything else still, and it needn't be a typical one.", "clean_face_in_rev-vdW-DF2": {"sides_Å": [[12.89, 0.0], [-6.45, 11.17]], "repeats_of_its_smallest_cell": 3, "work_function_eV": 4.54, "highest_atoms_Å": "Ti 4.30 7.44 -1.13; Ti 4.30 0.00 -1.13; Ti -2.15 3.72 -1.13; Ti 2.15 3.72 -1.13; Ti -4.30 7.44 -1.14; Ti 8.60 0.00 -1.13; Ti 0.00 5.57 -0.20; Ti 6.45 9.29 -0.20; Ti 6.45 1.84 -0.20; Ti 4.82 4.66 -0.20; Ti -1.62 8.38 -0.20; Ti 11.27 0.94 -0.21; Ti 1.63 8.38 -0.20; Ti 1.63 0.94 -0.20; Ti 8.08 4.66 -0.20; Si 0.00 2.87 0.00; Si 6.45 6.60 0.00; Si 0.00 10.32 0.00; Si 2.49 6.01 0.00; Si -3.96 9.73 0.00; Si 8.94 2.28 0.00; Si 3.96 9.73 0.00; Si 3.96 2.28 0.00; Si -2.49 6.01 0.00"}, "layers": [{"copies": 1, "per_nm²": 0.7, "each_further_copy_eV": {"rev-vdW-DF2": -0.47, "r²SCAN+rVV10": -0.38, "optB88-vdW": -0.37, "RPBE": -0.11, "range": "0.36 eV, 108% of their mean size (0.10 eV without RPBE)", "signs": "agree"}, "in_rev-vdW-DF2": {"copies_by_their_bonds": {"Si to 1 Si and 3 Ti": 1}, "bonds_to_the_slab_Å": {"Si–Si": "2.52", "Si–Ti": "2.42 to 2.78"}, "mean_bader_charge_e": -0.76, "work_function_eV": 4.71, "moment_of_the_cell_μB": {"clean": 2.07, "with_it": 2.66}, "largest_move_of_a_slab_atom_Å": 0.29, "the_last_copy's_wavenumbers_cm-1": "175 282 290", "structure_Å": "Si 7.02 3.39 1.47"}}, {"copies": 3, "per_nm²": 2.1, "each_further_copy_eV": {"rev-vdW-DF2": -0.42, "r²SCAN+rVV10": -0.31, "optB88-vdW": -0.32, "RPBE": -0.04, "range": "0.38 eV, 139% of their mean size (0.11 eV without RPBE)", "signs": "agree"}, "mean_of_all_copies_eV": {"rev-vdW-DF2": -0.43, "r²SCAN+rVV10": -0.34, "optB88-vdW": -0.34, "RPBE": -0.07}, "in_rev-vdW-DF2": {"copies_by_their_bonds": {"Si to 1 Si and 3 Ti": 3}, "bonds_to_the_slab_Å": {"Si–Si": "2.50", "Si–Ti": "2.41 to 2.79"}, "to_the_nearest_other_copy_Å": "6.43", "mean_bader_charge_e": -0.72, "work_function_eV": 5.0, "moment_of_the_cell_μB": {"clean": 2.07, "with_it": 1.25}, "largest_move_of_a_slab_atom_Å": 0.29, "the_last_copy's_wavenumbers_cm-1": "180 277 292", "structure_Å": "Si 5.85 10.87 1.49; Si 7.00 3.35 1.49; Si 0.05 8.11 1.48"}}, {"copies": 6, "per_nm²": 4.2, "each_further_copy_eV": {"rev-vdW-DF2": -0.35, "r²SCAN+rVV10": -0.28, "optB88-vdW": -0.21, "RPBE": -0.13, "range": "0.22 eV, 91% of their mean size (0.14 eV without RPBE)", "signs": "agree"}, "mean_of_all_copies_eV": {"rev-vdW-DF2": -0.39, "r²SCAN+rVV10": -0.31, "optB88-vdW": -0.27, "RPBE": -0.1}, "in_rev-vdW-DF2": {"copies_by_their_bonds": {"Si to 1 Si and 3 Ti": 3, "Si to 1 Si and 2 Ti": 2, "Si to 2 Si and 3 Ti": 1}, "bonds_to_the_slab_Å": {"Si–Si": "2.45 to 2.79", "Si–Ti": "2.42 to 3.13"}, "to_the_nearest_other_copy_Å": "2.33 to 4.89", "contacts_of_bonding_length_between_copies": {"Si–Si": 4}, "work_function_eV": 5.05, "moment_of_the_cell_μB": {"clean": 2.07, "with_it": 1.22}, "largest_move_of_a_slab_atom_Å": 0.29, "the_last_copy_is_bonded": "Si to 2 Si and 3 Ti", "the_last_copy's_wavenumbers_cm-1": "180 211 276", "structure_Å": "Si -4.86 10.13 2.01; Si 5.86 10.90 1.65; Si 7.02 3.37 1.51; Si -1.82 6.97 2.07; Si 0.13 8.18 1.66; Si -3.95 7.86 1.32"}}, {"copies": 9, "per_nm²": 6.3, "each_further_copy_eV": {"rev-vdW-DF2": -0.4, "r²SCAN+rVV10": -0.32, "optB88-vdW": -0.25, "RPBE": -0.12, "range": "0.28 eV, 103% of their mean size (0.15 eV without RPBE)", "signs": "agree"}, "mean_of_all_copies_eV": {"rev-vdW-DF2": -0.39, "r²SCAN+rVV10": -0.31, "optB88-vdW": -0.26, "RPBE": -0.1}, "in_rev-vdW-DF2": {"copies_by_their_bonds": {"Si to 1 Si and 2 Ti": 3, "Si to 1 Si and 3 Ti": 3, "Si to 2 Si and 2 Ti": 1, "Si to 1 Si and 1 Ti": 1, "Si to 2 Si and 3 Ti": 1}, "bonds_to_the_slab_Å": {"Si–Si": "2.41 to 2.77", "Si–Ti": "2.42 to 3.09"}, "to_the_nearest_other_copy_Å": "2.31 to 2.42", "contacts_of_bonding_length_between_copies": {"Si–Si": 8}, "mean_bader_charge_e": -0.3, "work_function_eV": 4.92, "moment_of_the_cell_μB": {"clean": 2.07, "with_it": 1.06}, "largest_move_of_a_slab_atom_Å": 0.33, "the_last_copy_is_bonded": "Si to 2 Si and 3 Ti", "the_last_copy's_wavenumbers_cm-1": "156 188 285", "structure_Å": "Si -5.18 9.87 2.18; Si 5.74 10.93 1.65; Si 7.60 7.49 1.65; Si -2.99 7.51 1.53; Si 6.29 5.51 1.95; Si -1.21 5.98 2.13; Si 0.74 7.18 1.65; Si 6.98 3.30 1.68; Si 11.18 3.78 1.27"}}, {"copies": 12, "per_nm²": 8.3, "each_further_copy_eV": {"rev-vdW-DF2": -0.19, "r²SCAN+rVV10": -0.04, "optB88-vdW": -0.04, "RPBE": 0.08, "range": "0.27 eV, of values near zero (0.15 eV without RPBE)", "signs": "differ, but only by RPBE's"}, "mean_of_all_copies_eV": {"rev-vdW-DF2": -0.34, "r²SCAN+rVV10": -0.25, "optB88-vdW": -0.21, "RPBE": -0.06}, "in_rev-vdW-DF2": {"copies_by_their_bonds": {"Si to 1 Si and 2 Ti": 4, "Si to 1 Si and 3 Ti": 3, "Si to 2 Si and 2 Ti": 2, "Si to 1 Ti": 2, "Si to 2 Si and 3 Ti": 1}, "bonds_to_the_slab_Å": {"Si–Si": "2.42 to 2.92", "Si–Ti": "2.42 to 3.05"}, "to_the_nearest_other_copy_Å": "2.30 to 2.43", "contacts_of_bonding_length_between_copies": {"Si–Si": 14}, "mean_bader_charge_e": -0.25, "work_function_eV": 5.01, "moment_of_the_cell_μB": {"clean": 2.07, "with_it": 1.08}, "largest_move_of_a_slab_atom_Å": 0.33, "the_last_copy_is_bonded": "Si to 1 Si and 2 Ti", "the_last_copy's_wavenumbers_cm-1": "198 283 313", "structure_Å": "Si -7.18 11.06 1.69; Si 1.37 3.01 1.71; Si -1.82 3.97 1.27; Si 2.20 0.92 2.81; Si -0.04 4.90 2.61; Si 3.22 4.41 1.55; Si 4.10 0.49 1.40; Si 1.85 6.48 1.96; Si 7.12 3.57 1.63; Si -0.45 7.25 1.78; Si 5.02 2.76 2.06; Si -5.15 10.04 2.07"}}, {"copies": 15, "per_nm²": 10.4, "each_further_copy_eV": {"rev-vdW-DF2": -0.26, "r²SCAN+rVV10": -0.21, "optB88-vdW": -0.16, "RPBE": -0.02, "range": "0.24 eV, 148% of their mean size (0.10 eV without RPBE)", "signs": "too near zero to tell"}, "mean_of_all_copies_eV": {"rev-vdW-DF2": -0.33, "r²SCAN+rVV10": -0.24, "optB88-vdW": -0.2, "RPBE": -0.05}, "in_rev-vdW-DF2": {"copies_by_their_bonds": {"Si to 1 Si and 2 Ti": 7, "Si to 1 Ti": 3, "Si to 1 Si and 1 Ti": 3, "Si to 3 Ti": 1, "Si to 1 Si and 3 Ti": 1}, "bonds_to_the_slab_Å": {"Si–Si": "2.38 to 2.59", "Si–Ti": "2.41 to 3.14"}, "to_the_nearest_other_copy_Å": "2.33 to 2.42", "contacts_of_bonding_length_between_copies": {"Si–Si": 20}, "mean_bader_charge_e": -0.21, "work_function_eV": 4.86, "moment_of_the_cell_μB": {"clean": 2.07, "with_it": 1.02}, "largest_move_of_a_slab_atom_Å": 0.32, "the_last_copy_is_bonded": "Si to 1 Si and 1 Ti", "the_last_copy's_wavenumbers_cm-1": "227 241 319", "structure_Å": "Si -5.75 10.62 1.79; Si 8.48 4.68 2.88; Si 7.94 2.56 1.97; Si 6.38 5.36 1.96; Si 1.80 1.07 3.13; Si -0.36 7.49 1.65; Si -0.11 1.76 1.95; Si -2.20 4.63 1.66; Si 5.39 3.15 1.88; Si -0.23 5.46 2.79; Si 5.20 7.40 1.58; Si 2.95 2.85 1.85; Si 10.47 2.30 1.70; Si 1.84 4.93 1.77; Si 2.82 7.18 1.71"}}, {"copies": 18, "per_nm²": 12.5, "each_further_copy_eV": {"rev-vdW-DF2": -0.29, "r²SCAN+rVV10": -0.21, "optB88-vdW": -0.06, "RPBE": 0.05, "range": "0.34 eV, 223% of their mean size (0.23 eV without RPBE)", "signs": "differ, but only by RPBE's"}, "mean_of_all_copies_eV": {"rev-vdW-DF2": -0.32, "r²SCAN+rVV10": -0.23, "optB88-vdW": -0.17, "RPBE": -0.03}, "in_rev-vdW-DF2": {"copies_by_their_bonds": {"Si to 1 Si and 2 Ti": 8, "Si to 1 Si and 3 Ti": 3, "Si to 1 Si and 1 Ti": 3, "Si to 3 Ti": 1, "Si to 2 Si and 2 Ti": 1, "Si to 2 Si and 3 Ti": 1, "Si to 1 Ti": 1}, "bonds_to_the_slab_Å": {"Si–Si": "2.31 to 2.91", "Si–Ti": "2.58 to 3.17"}, "to_the_nearest_other_copy_Å": "2.31 to 2.43", "contacts_of_bonding_length_between_copies": {"Si–Si": 25}, "mean_bader_charge_e": -0.19, "work_function_eV": 4.68, "moment_of_the_cell_μB": {"clean": 2.07, "with_it": 1.09}, "largest_move_of_a_slab_atom_Å": 0.43, "the_last_copy_is_bonded": "Si to 1 Ti", "the_last_copy's_wavenumbers_cm-1": "219 291 323", "structure_Å": "Si -0.88 10.86 1.70; Si 2.98 7.12 1.72; Si 7.05 3.38 1.98; Si -0.01 7.34 1.79; Si -0.11 1.46 2.04; Si 5.29 10.20 2.11; Si 5.26 7.71 1.55; Si 4.75 2.97 2.08; Si 3.59 0.89 1.62; Si -5.23 10.49 1.93; Si 6.67 5.68 2.08; Si 3.09 4.70 1.77; Si -4.02 6.50 1.63; Si 1.17 3.41 1.47; Si -1.77 5.59 2.11; Si -1.82 3.28 1.36; Si -3.55 8.73 2.04; Si -1.37 8.88 2.88"}}, {"copies": 21, "per_nm²": 14.6, "each_further_copy_eV": {"rev-vdW-DF2": -0.65, "r²SCAN+rVV10": -0.63, "optB88-vdW": -0.56, "RPBE": -0.34, "range": "0.31 eV, 57% of their mean size (0.09 eV without RPBE)", "signs": "agree"}, "mean_of_all_copies_eV": {"rev-vdW-DF2": -0.37, "r²SCAN+rVV10": -0.29, "optB88-vdW": -0.23, "RPBE": -0.08}, "in_rev-vdW-DF2": {"copies_by_their_bonds": {"Si to 1 Si and 2 Ti": 10, "Si to 1 Si and 1 Ti": 4, "Si to 1 Ti": 3, "Si to 3 Ti": 2, "Si to 1 Si and 3 Ti": 2}, "bonds_to_the_slab_Å": {"Si–Si": "2.40 to 2.80", "Si–Ti": "2.58 to 3.15"}, "to_the_nearest_other_copy_Å": "2.31 to 2.57", "contacts_of_bonding_length_between_copies": {"Si–Si": 32}, "mean_bader_charge_e": -0.16, "work_function_eV": 4.75, "moment_of_the_cell_μB": {"clean": 2.07, "with_it": 1.08}, "largest_move_of_a_slab_atom_Å": 0.41, "the_last_copy_is_bonded": "Si to 1 Si and 2 Ti", "the_last_copy's_wavenumbers_cm-1": "224 257 326", "structure_Å": "Si -3.78 8.48 1.86; Si 2.30 2.63 1.56; Si 0.00 1.51 2.11; Si -1.70 9.00 2.85; Si 6.45 3.37 2.11; Si 1.24 10.95 1.57; Si 5.27 10.40 1.89; Si 8.33 2.00 2.16; Si 0.00 7.65 1.84; Si 6.45 5.68 2.24; Si 1.70 9.00 2.85; Si 0.00 5.56 2.94; Si 10.60 2.63 1.56; Si -1.96 4.92 1.78; Si 3.78 8.48 1.86; Si 8.81 6.18 1.68; Si 4.08 6.18 1.68; Si 4.57 2.00 2.15; Si 1.97 4.92 1.78; Si 5.21 -0.22 1.57; Si -5.27 10.40 1.89"}}, {"copies": 24, "per_nm²": 16.7, "each_further_copy_eV": {"rev-vdW-DF2": -0.55, "r²SCAN+rVV10": -0.57, "optB88-vdW": -0.51, "RPBE": -0.16, "range": "0.41 eV, 92% of their mean size (0.06 eV without RPBE)", "signs": "agree"}, "mean_of_all_copies_eV": {"rev-vdW-DF2": -0.39, "r²SCAN+rVV10": -0.32, "optB88-vdW": -0.26, "RPBE": -0.09}, "in_rev-vdW-DF2": {"copies_by_their_bonds": {"Si to 1 Si and 2 Ti": 12, "Si to 1 Si and 1 Ti": 6, "Si to 1 Ti": 6}, "bonds_to_the_slab_Å": {"Si–Si": "2.39 to 2.61", "Si–Ti": "2.66 to 3.05"}, "to_the_nearest_other_copy_Å": "2.29 to 2.33", "contacts_of_bonding_length_between_copies": {"Si–Si": 36}, "mean_bader_charge_e": -0.13, "work_function_eV": 4.63, "moment_of_the_cell_μB": {"clean": 2.07, "with_it": 1.04}, "largest_move_of_a_slab_atom_Å": 0.55, "the_last_copy_is_bonded": "Si to 1 Si and 2 Ti", "the_last_copy's_wavenumbers_cm-1": "239 364 373", "structure_Å": "Si 5.33 7.30 1.77; Si 3.05 7.03 1.86; Si 1.88 5.01 1.86; Si 2.79 10.35 1.77; Si 1.84 8.64 3.04; Si 6.28 5.17 1.87; Si -0.12 5.25 3.04; Si 6.33 8.97 3.03; Si 5.11 10.59 1.87; Si 2.79 2.90 1.77; Si -1.33 6.87 1.87; Si 5.11 3.15 1.87; Si -1.12 3.57 1.76; Si 8.33 1.29 1.86; Si -4.56 8.73 1.86; Si 8.29 4.92 3.03; Si -1.12 11.02 1.77; Si -3.65 6.63 1.77; Si -0.17 1.44 1.87; Si 6.33 1.53 3.03; Si 9.50 3.31 1.86; Si -3.40 10.75 1.86; Si 1.84 1.20 3.03; Si -0.17 8.89 1.87"}}, {"copies": 28, "per_nm²": 19.4, "each_further_copy_eV": {"rev-vdW-DF2": 1.15, "r²SCAN+rVV10": 1.47, "optB88-vdW": 1.53, "RPBE": 1.31, "range": "0.38 eV, 28% of their mean size (0.38 eV without RPBE)", "signs": "agree"}, "mean_of_all_copies_eV": {"rev-vdW-DF2": -0.17, "r²SCAN+rVV10": -0.07, "optB88-vdW": -0.01, "RPBE": 0.11}, "in_rev-vdW-DF2": {"copies_by_their_bonds": {"Si to 1 Ti": 7, "Si to 1 Si and 1 Ti": 7, "Si to 1 Si and 2 Ti": 4, "Si to 3 Ti": 3, "Si to 2 Si and 2 Ti": 2, "Si to 3 Si and 3 Ti": 2, "no bond to the slab": 2, "Si to 1 Si and 3 Ti": 1}, "bonds_to_the_slab_Å": {"Si–Si": "2.39 to 2.88", "Si–Ti": "2.41 to 3.17"}, "to_the_nearest_other_copy_Å": "2.30 to 2.46", "contacts_of_bonding_length_between_copies": {"Si–Si": 60}, "mean_bader_charge_e": -0.15, "work_function_eV": 4.7, "moment_of_the_cell_μB": {"clean": 2.07, "with_it": 1.06}, "largest_move_of_a_slab_atom_Å": 0.44, "the_last_copy_is_bonded": "Si to 3 Ti", "the_last_copy's_wavenumbers_cm-1": "222 294 349", "structure_Å": "Si 2.58 8.17 2.73; Si -2.09 6.73 2.24; Si 1.86 5.08 1.70; Si 1.81 10.13 1.56; Si -2.85 8.93 2.83; Si 4.02 7.25 1.06; Si -1.11 4.03 1.55; Si 4.00 5.42 2.84; Si 5.49 0.89 2.15; Si 4.75 9.58 2.17; Si -4.51 7.59 1.20; Si 8.67 5.56 2.76; Si -2.91 10.86 1.36; Si 2.30 2.84 1.43; Si 9.15 1.14 1.77; Si 9.51 3.65 1.59; Si -0.11 1.97 2.14; Si 7.34 1.95 3.15; Si 6.32 6.04 2.28; Si 4.46 3.06 2.43; Si 6.85 8.57 2.85; Si 2.00 0.96 2.97; Si -5.97 10.74 1.78; Si 6.68 3.74 1.81; Si 11.08 0.62 3.07; Si -0.54 9.65 2.46; Si -0.12 5.55 3.12; Si 0.33 7.54 1.88"}}], "denser_layers": "With 29 copies PET-MAD's relaxations left no such layer: a copy rose out of contact with the slab (32 starts). DFT didn't try that count. So the last row is where the search ended, and a real layer may saturate before or after it.", "unevenness": "In rev-vdW-DF2 these counts lie above patches of a thinner and a denser layer: 12 (0.64 eV a cell), 15 (1.02 eV a cell), 18 (1.29 eV a cell), 21 (0.50 eV a cell). Either the copies gather into islands, or the cell or the search missed a lower arrangement.", "lower_structures": ["In rev-vdW-DF2, with 28 in the cell, a start in which a copy rose out of contact with the slab ended 0.41 eV a cell lower, so that layer is at best metastable."], "whether_the_methods_agree_on_further_copies": {"margin_eV": 0.05, "on_each_member's_sign": {"agree": 6, "disagree": 2, "too_close_to_tell": 2}, "on_each_pair's_order": {"agree": 34, "disagree": 2, "too_close_to_tell": 9}}, "doubts": ["Some of these results are doubtful; see the notes after them."], "notes_on_the_results": {"doubts": ["The layer of 1 has no spin in r²SCAN+rVV10, which would make the slab a stronger magnet. Its energy includes rev-vdW-DF2's change with spin less the clean slab's, of -0.01 eV.", "The layer of 1 had the program's warning on its electronic state: unconfirmed state.", "The layer of 3 has no spin in r²SCAN+rVV10, which would make the slab a stronger magnet. Its energy includes rev-vdW-DF2's change with spin less the clean slab's, of -0.01 eV.", "The layer of 3 had the program's warning on its electronic state: unconfirmed state.", "The layer of 6 has no spin in r²SCAN+rVV10, which would make the slab a stronger magnet. Its energy includes rev-vdW-DF2's change with spin less the clean slab's, of 0.00 eV.", "The layer of 6 had the program's warning on its electronic state: unconfirmed state.", "The layer of 9 has no spin in r²SCAN+rVV10, which would make the slab a stronger magnet. Its energy includes rev-vdW-DF2's change with spin less the clean slab's, of 0.00 eV.", "The layer of 9 had the program's warning on its electronic state: unconfirmed state.", "The layer of 12 has no spin in r²SCAN+rVV10, which would make the slab a stronger magnet. Its energy includes rev-vdW-DF2's change with spin less the clean slab's, of 0.00 eV.", "The layer of 12 had the program's warning on its electronic state: unconfirmed state.", "The layer of 15 has no spin in r²SCAN+rVV10, which would make the slab a stronger magnet. Its energy includes rev-vdW-DF2's change with spin less the clean slab's, of -0.01 eV.", "The layer of 15 had the program's warning on its electronic state: unconfirmed state.", "The layer of 18 has no spin in r²SCAN+rVV10, which would make the slab a stronger magnet. Its energy includes rev-vdW-DF2's change with spin less the clean slab's, of -0.01 eV.", "The layer of 18 had the program's warning on its electronic state: unconfirmed state.", "The layer of 21 has no spin in r²SCAN+rVV10, which would make the slab a stronger magnet. Its energy includes rev-vdW-DF2's change with spin less the clean slab's, of -0.01 eV.", "The layer of 24 has no spin in r²SCAN+rVV10, which would make the slab a stronger magnet. Its energy includes rev-vdW-DF2's change with spin less the clean slab's, of 0.00 eV.", "The layer of 24 had the program's warning on its electronic state: unconfirmed state.", "The layer of 28 has no spin in r²SCAN+rVV10, which would make the slab a stronger magnet. Its energy includes rev-vdW-DF2's change with spin less the clean slab's, of -0.01 eV.", "The layer of 28 had the program's warning on its electronic state: unconfirmed state."]}, "run_times": ["a search for a fragment's layers with the learned potential PET-MAD (120 atoms): 5,861 s on 16 vCPUs (AMD EPYC).", "anneals by molecular dynamics, and relaxations with a learned potential, and not DFT, 10 runs (91 to 118 atoms): 54 to 151 s each on one shared H100.", "relaxations with a learned potential, and not DFT, 10 runs (91 to 118 atoms): 1 to 2 s each on one shared H100.", "rev-vdW-DF2 relaxation of a slab in our DFT code, 39 runs (90 to 118 atoms): 349 to 2,785 s each on 16 vCPUs (AMD EPYC, Intel Xeon).", "rev-vdW-DF2 single point on a slab in our DFT code, with a search for lower electronic states, 17 runs (90 to 118 atoms): 38 to 9,352 s each on 16 vCPUs (AMD EPYC, Intel Xeon).", "r²SCAN+rVV10 single point on a slab in our DFT code, with a search for lower electronic states, 11 runs (90 to 118 atoms): 156 to 508 s each on 16 vCPUs (AMD EPYC, Intel Xeon).", "optB88-vdW single point on a slab in our DFT code, with a search for lower electronic states, 5 runs (90 to 99 atoms): 660 to 1,829 s each on 16 vCPUs (AMD EPYC, Intel Xeon).", "RPBE single point on a slab in our DFT code, with a search for lower electronic states, 5 runs (90 to 99 atoms): 970 to 4,359 s each on 16 vCPUs (AMD EPYC, Intel Xeon).", "rev-vdW-DF2 force constants of an adsorbate by finite differences in our DFT code, 10 runs (91 to 118 atoms): 277 to 924 s each on 16 vCPUs (AMD EPYC, Intel Xeon).", "rev-vdW-DF2 single point on a slab in our DFT code, with a search for lower electronic states, 6 runs (102 to 118 atoms): 753 to 2,722 s each on 32 vCPUs (AMD EPYC, Intel Xeon).", "optB88-vdW single point on a slab in our DFT code, with a search for lower electronic states, 6 runs (102 to 118 atoms): 286 to 657 s each on 32 vCPUs (AMD EPYC, Intel Xeon).", "RPBE single point on a slab in our DFT code, with a search for lower electronic states, 6 runs (102 to 118 atoms): 244 to 1,381 s each on 32 vCPUs (AMD EPYC, Intel Xeon)."]}